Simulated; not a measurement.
{"formula": "CoPtCrO6", "space_group": "C2/c", "property": "Bader charges", "method": {"name": "r²SCAN+U (U = 2.3 eV on Co and 1 eV on Cr), with Bader's analysis of the density", "program": "our DFT code", "known_error": "In our tests on over 100 crystals, our DFT code's and VASP's mean charges of an element differed by 0.01 e in the median, and by about 0.3 e at most, in perchlorates, where our DFT code's match a calculation with all the electrons."}, "notes": ["A Bader charge is not an oxidation state: in a salt it's usually smaller, and in an alloy it also counts how the atoms share the space.", "Our own script averages the atoms' charges, and gives any maximum of the density on a bond between two like atoms of a non-metal or metalloid to those atoms.", "Electrons between the atoms, as in an electride, count as an atom's unless the density has a maximum there.", "The values leave out spin–orbit coupling.", "The remaining notes are on the crystal's structure and ground state.", "The crystal's structure is within 0.1 Å of space group P-31c.", "r²SCAN+U can choose the wrong magnetic order, or give one to a crystal that really has none.", "With a U, an order of the d orbitals can distort a crystal far more than it really does."], "caution": "The crystal's structure or ground state is in some doubt; see the notes after the results.", "values": {"mean_charges_e": {"Co": 1.72, "Pt": 1.79, "Cr": 2.05, "O": -0.93}, "mean_basin_volumes_Å3": {"Co": 8.1, "Pt": 11.6, "Cr": 6.7, "O": 10.8}}, "structure": {"cell": {"a": 4.972, "b": 8.553, "c": 8.561, "beta": 90.25}, "sites": [["Co", "4a", 0, 0, 0], ["Pt", "4e", 0, 0.332, 0.25], ["Cr", "4e", 0, 0.6683, 0.25], ["O", "8f", 0.156, 0.4945, 0.629], ["O", "8f", 0.1633, 0.1737, 0.6271], ["O", "8f", 0.1799, 0.1676, 0.1262]], "relaxed_in": "r²SCAN+U (U = 2.3 eV on Co and 1 eV on Cr)", "starting_structure": "a calculated one from the Alexandria database"}, "ground_state": {"method": "r²SCAN+U", "program": "our DFT code", "energy_above_hull_meV_per_atom": 148, "magnetic_order": "ferrimagnetic", "kind_of_order_is_decided_in_this_method": false}, "notes_on_the_results": {"notes": ["The remaining notes are on the crystal's structure and ground state.", "The crystal's relaxation began in space group P-31c with 18 atoms in the primitive cell, and didn't keep that symmetry.", "The magnetic order is undecided, since the states that were compared may fill their orbitals differently.", "The crystal comes out as a metal with its U, which suits insulators: a U favours moments, and an order of charges or orbitals that would open a gap can be missed."]}, "run_times": {"this_property": ["Our DFT code, r²SCAN+U single point with Bader charges (18 atoms, 600 k-points, spin-polarised): 3.4 min on 16 vCPUs (Intel Xeon)."]}}